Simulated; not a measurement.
{"material": "amorphous Ti₀.₆Mg₀.₄O₁.₆ on 4H-SiC", "family": "amorphous insulators on GaN and silicon carbide", "design": {"channel": "4H-SiC", "host": "Ti", "guest": "Mg", "share": 0.4, "nitrogen": 0}, "what": "one periodic stack of amorphous Ti₀.₆Mg₀.₄O₁.₆ and 4H-SiC(0001), with two interfaces", "formula": "Mg16Ti24C120H24O76Si120", "method": "Quenched from the melt with the learned potential PET-MAD, and partly relaxed in r²SCAN with the channel's inner planes held. The barriers use this stack's line-up, HSE06 edges for the channel, and dielectric-dependent PBE0 edges for the vibrating glass. The channel is two mirrored halves, whose backs are capped with hydrogen and face each other across a gap.", "check_against_measurements": {"summary": "Barriers for holes were compared with 18 photoemission values from three groups, mostly of simple oxides on GaN. A change of insulator within one group's values was 0.63 eV off, against 1.03 eV for predicting no change, but among the metal oxides alone it was hardly better than predicting no change. Barriers for electrons failed the same check (1.6 eV off, no better than no change), and oxynitrides, the interface's own dipole and the other properties are unchecked.", "properties": {"barrier for holes": {"bar": "missed, with an error in a change of 0.63 eV, where 0.5 was allowed and predicting no change gives 1.03", "least_change_taken_as_resolved": "0.65 eV"}}, "failed": {"barrier for electrons": "an error in a change of 1.63 eV, against a bar of 0.50 and 1.60 for predicting no change"}}, "known_limit": "Against 12 measured cases on GaN and SiC, ten of this method's conduction edges were within about 0.8 eV, as often high as low. MgO's was about 3 eV too low, and that of an oxide of Al and Ti 1.5 eV too high. So a change in the barrier for electrons between insulators was no better than predicting none.", "caveats": ["By our own rule, a cell is partly crystallised if its cations' strongest Bragg peak is over half a perfect crystal's. Glassy ones have 0.15 to 0.4 of it, and some lie between.", "The hybrid's gaps of these glasses can miss those of real films by about 2 eV either way. Silica's is 9.9 eV against a measured 8.9 (Afanas'ev and Stesmans, 2000), and MgO's barriers on GaN are 2.3 eV for holes and 0.1 for electrons, against a measured 1.2 and 2.8 (Supardan and colleagues, 2019)."], "quench_ps": 14.1, "partly_crystallised": false, "strongest_bragg_peak_of_the_cations": 0.338, "barriers_ev": {"electrons": -0.1, "holes": 2.145}, "r2scan_gap_at_one_k_point_ev": 1.86, "largest_force_left_ev_angstrom": 0.06, "structure_from_learned_potential": {"lattice_angstrom": [[9.228, 5.328, 0.0], [-9.228, 5.328, 0.0], [0.0, 0.0, 43.115]], "sites_fractional": [["Si", 0.9958, 0.501, 0.6355], ["Si", 0.1661, 0.8382, 0.636], ["Si", 0.9966, 0.0001, 0.6365], ["Si", 0.1661, 0.338, 0.6352], ["Si", 0.3309, 0.6666, 0.6361], ["Si", 0.3327, 0.1669, 0.6348], ["Si", 0.4968, 0.5039, 0.6358], ["Si", 0.6652, 0.8347, 0.6364], ["Si", 0.4961, 0.0007, 0.635], ["Si", 0.6663, 0.3403, 0.6363], ["Si", 0.8331, 0.6695, 0.6359], ["Si", 0.8327, 0.1654, 0.6365], ["C", 0.1649, 0.6689, 0.6222], ["C", 0.3314, 0.0008, 0.62], ["C", 0.1644, 0.1678, 0.6221], ["C", 0.3322, 0.5029, 0.6203], ["C", 0.4984, 0.834, 0.6215], ["C", 0.4982, 0.3364, 0.6212], ["C", 0.6661, 0.6686, 0.6216], ["C", 0.8314, 0.9996, 0.621], ["C", 0.6658, 0.1698, 0.6227], ["C", 0.8321, 0.5035, 0.6205], ["C", 0.9991, 0.8352, 0.6214], ["C", 0.9973, 0.3344, 0.6214], ["Si", 0.1664, 0.6672, 0.5777], ["Si", 0.3328, 0.9999, 0.5768], ["Si", 0.166, 0.1667, 0.5777], ["Si", 0.3333, 0.5006, 0.577], ["Si", 0.4998, 0.8332, 0.5775], ["Si", 0.4998, 0.334, 0.5774], ["Si", 0.6666, 0.667, 0.5775], ["Si", 0.833, 0.9997, 0.5774], ["Si", 0.6667, 0.1674, 0.5779], ["Si", 0.833, 0.5007, 0.5771], ["Si", 0.9998, 0.8336, 0.5774], ["Si", 0.9993, 0.3334, 0.5775], ["C", 0.1667, 0.5, 0.5627], ["C", 0.3333, 0.8333, 0.5627], ["C", 0.1667, 1.0, 0.5627], ["C", 0.3333, 0.3333, 0.5627], ["C", 0.5, 0.6667, 0.5627], ["C", 0.5, 0.1667, 0.5627], ["C", 0.6667, 0.5, 0.5627], ["C", 0.8333, 0.8333, 0.5627], ["C", 0.6667, 1.0, 0.5627], ["C", 0.8333, 0.3333, 0.5627], ["C", 0.0, 0.6667, 0.5627], ["C", 0.0, 0.1667, 0.5627], ["Si", 0.1667, 0.5, 0.5188], ["Si", 0.3333, 0.8333, 0.5188], ["Si", 0.1667, 1.0, 0.5188], ["Si", 0.3333, 0.3333, 0.5188], ["Si", 0.5, 0.6667, 0.5188], ["Si", 0.5, 0.1667, 0.5188], ["Si", 0.6667, 0.5, 0.5188], ["Si", 0.8333, 0.8333, 0.5188], ["Si", 0.6667, 1.0, 0.5188], ["Si", 0.8333, 0.3333, 0.5188], ["Si", 0.0, 0.6667, 0.5188], ["Si", 0.0, 0.1667, 0.5188], ["C", 0.1667, 0.6667, 0.5042], ["C", 0.3333, 0.0, 0.5042], ["C", 0.1667, 0.1667, 0.5042], ["C", 0.3333, 0.5, 0.5042], ["C", 0.5, 0.8333, 0.5042], ["C", 0.5, 0.3333, 0.5042], ["C", 0.6667, 0.6667, 0.5042], ["C", 0.8333, 0.0, 0.5042], ["C", 0.6667, 0.1667, 0.5042], ["C", 0.8333, 0.5, 0.5042], ["C", 0.0, 0.8333, 0.5042], ["C", 0.0, 0.3333, 0.5042], ["Si", 0.1667, 0.6667, 0.4604], ["Si", 0.3333, 0.0, 0.4604], ["Si", 0.1667, 0.1667, 0.4604], ["Si", 0.3333, 0.5, 0.4604], ["Si", 0.5, 0.8333, 0.4604], ["Si", 0.5, 0.3333, 0.4604], ["Si", 0.6667, 0.6667, 0.4604], ["Si", 0.8333, 0.0, 0.4604], ["Si", 0.6667, 0.1667, 0.4604], ["Si", 0.8333, 0.5, 0.4604], ["Si", 0.0, 0.8333, 0.4604], ["Si", 0.0, 0.3333, 0.4604], ["C", 1.0, 0.5, 0.4459], ["C", 0.1667, 0.8333, 0.4459], ["C", 0.0, 0.0, 0.4459], ["C", 0.1667, 0.3333, 0.4459], ["C", 0.3333, 0.6667, 0.4459], ["C", 0.3333, 0.1667, 0.4459], ["C", 0.5, 0.5, 0.4459], ["C", 0.6667, 0.8333, 0.4459], ["C", 0.5, 1.0, 0.4459], ["C", 0.6667, 0.3333, 0.4459], ["C", 0.8333, 0.6667, 0.4459], ["C", 0.8333, 0.1667, 0.4459], ["Si", 1.0, 0.5, 0.402], ["Si", 0.1667, 0.8333, 0.402], ["Si", 0.0, 0.0, 0.402], ["Si", 0.1667, 0.3333, 0.402], ["Si", 0.3333, 0.6667, 0.402], ["Si", 0.3333, 0.1667, 0.402], ["Si", 0.5, 0.5, 0.402], ["Si", 0.6667, 0.8333, 0.402], ["Si", 0.5, 1.0, 0.402], ["Si", 0.6667, 0.3333, 0.402], ["Si", 0.8333, 0.6667, 0.402], ["Si", 0.8333, 0.1667, 0.402], ["C", 0.1667, 0.6667, 0.3874], ["C", 0.3333, 0.0, 0.3874], ["C", 0.1667, 0.1667, 0.3874], ["C", 0.3333, 0.5, 0.3874], ["C", 0.5, 0.8333, 0.3874], ["C", 0.5, 0.3333, 0.3874], ["C", 0.6667, 0.6667, 0.3874], ["C", 0.8333, 0.0, 0.3874], ["C", 0.6667, 0.1667, 0.3874], ["C", 0.8333, 0.5, 0.3874], ["C", 0.0, 0.8333, 0.3874], ["C", 0.0, 0.3333, 0.3874], ["H", 0.1667, 0.6667, 0.3626], ["H", 0.3333, 0.0, 0.3626], ["H", 0.1667, 0.1667, 0.3626], ["H", 0.3333, 0.5, 0.3626], ["H", 0.5, 0.8333, 0.3626], ["H", 0.5, 0.3333, 0.3626], ["H", 0.6667, 0.6667, 0.3626], ["H", 0.8333, 0.0, 0.3626], ["H", 0.6667, 0.1667, 0.3626], ["H", 0.8333, 0.5, 0.3626], ["H", 0.0, 0.8333, 0.3626], ["H", 0.0, 0.3333, 0.3626], ["Si", 0.0007, 0.5016, 0.0001], ["Si", 0.1687, 0.8397, 0.999], ["Si", 0.0034, 0.0052, 0.9995], ["Si", 0.1685, 0.335, 1.0], ["Si", 0.341, 0.6735, 0.9985], ["Si", 0.3366, 0.1693, 0.0008], ["Si", 0.5017, 0.4995, 0.9985], ["Si", 0.6688, 0.8401, 0.9996], ["Si", 0.5, 0.0035, 0.0008], ["Si", 0.6672, 0.3348, 0.0008], ["Si", 0.8355, 0.6674, 0.9989], ["Si", 0.8347, 0.1696, 0.9999], ["C", 0.1707, 0.6712, 0.0126], ["C", 0.3341, 0.0025, 0.0151], ["C", 0.1693, 0.1693, 0.0146], ["C", 0.3361, 0.5036, 0.0133], ["C", 0.5024, 0.8377, 0.0149], ["C", 0.5012, 0.3358, 0.0151], ["C", 0.6677, 0.6692, 0.0126], ["C", 0.8363, 0.0024, 0.0144], ["C", 0.6667, 0.1685, 0.0148], ["C", 0.8342, 0.5017, 0.0149], ["C", 0.0006, 0.8359, 0.0138], ["C", 0.0032, 0.3364, 0.0146], ["Si", 0.1677, 0.6677, 0.0576], ["Si", 0.3333, 0.0003, 0.0586], ["Si", 0.1669, 0.167, 0.0584], ["Si", 0.3339, 0.5008, 0.0578], ["Si", 0.5003, 0.834, 0.0584], ["Si", 0.5001, 0.3339, 0.0585], ["Si", 0.6668, 0.667, 0.0575], ["Si", 0.8338, 0.0001, 0.0582], ["Si", 0.6665, 0.1669, 0.0584], ["Si", 0.8334, 0.5003, 0.0584], ["Si", 1.0, 0.8337, 0.0579], ["Si", 0.0006, 0.3339, 0.0582], ["C", 0.1667, 0.5, 0.0729], ["C", 0.3333, 0.8333, 0.0729], ["C", 0.1667, 1.0, 0.0729], ["C", 0.3333, 0.3333, 0.0729], ["C", 0.5, 0.6667, 0.0729], ["C", 0.5, 0.1667, 0.0729], ["C", 0.6667, 0.5, 0.0729], ["C", 0.8333, 0.8333, 0.0729], ["C", 0.6667, 1.0, 0.0729], ["C", 0.8333, 0.3333, 0.0729], ["C", 0.0, 0.6667, 0.0729], ["C", 0.0, 0.1667, 0.0729], ["Si", 0.1667, 0.5, 0.1168], ["Si", 0.3333, 0.8333, 0.1168], ["Si", 0.1667, 1.0, 0.1168], ["Si", 0.3333, 0.3333, 0.1168], ["Si", 0.5, 0.6667, 0.1168], ["Si", 0.5, 0.1667, 0.1168], ["Si", 0.6667, 0.5, 0.1168], ["Si", 0.8333, 0.8333, 0.1168], ["Si", 0.6667, 1.0, 0.1168], ["Si", 0.8333, 0.3333, 0.1168], ["Si", 0.0, 0.6667, 0.1168], ["Si", 0.0, 0.1667, 0.1168], ["C", 0.1667, 0.6667, 0.1314], ["C", 0.3333, 0.0, 0.1314], ["C", 0.1667, 0.1667, 0.1314], ["C", 0.3333, 0.5, 0.1314], ["C", 0.5, 0.8333, 0.1314], ["C", 0.5, 0.3333, 0.1314], ["C", 0.6667, 0.6667, 0.1314], ["C", 0.8333, 0.0, 0.1314], ["C", 0.6667, 0.1667, 0.1314], ["C", 0.8333, 0.5, 0.1314], ["C", 0.0, 0.8333, 0.1314], ["C", 0.0, 0.3333, 0.1314], ["Si", 0.1667, 0.6667, 0.1752], ["Si", 0.3333, 0.0, 0.1752], ["Si", 0.1667, 0.1667, 0.1752], ["Si", 0.3333, 0.5, 0.1752], ["Si", 0.5, 0.8333, 0.1752], ["Si", 0.5, 0.3333, 0.1752], ["Si", 0.6667, 0.6667, 0.1752], ["Si", 0.8333, 0.0, 0.1752], ["Si", 0.6667, 0.1667, 0.1752], ["Si", 0.8333, 0.5, 0.1752], ["Si", 0.0, 0.8333, 0.1752], ["Si", 0.0, 0.3333, 0.1752], ["C", 1.0, 0.5, 0.1897], ["C", 0.1667, 0.8333, 0.1897], ["C", 0.0, 0.0, 0.1897], ["C", 0.1667, 0.3333, 0.1897], ["C", 0.3333, 0.6667, 0.1897], ["C", 0.3333, 0.1667, 0.1897], ["C", 0.5, 0.5, 0.1897], ["C", 0.6667, 0.8333, 0.1897], ["C", 0.5, 1.0, 0.1897], ["C", 0.6667, 0.3333, 0.1897], ["C", 0.8333, 0.6667, 0.1897], ["C", 0.8333, 0.1667, 0.1897], ["Si", 1.0, 0.5, 0.2336], ["Si", 0.1667, 0.8333, 0.2336], ["Si", 0.0, 0.0, 0.2336], ["Si", 0.1667, 0.3333, 0.2336], ["Si", 0.3333, 0.6667, 0.2336], ["Si", 0.3333, 0.1667, 0.2336], ["Si", 0.5, 0.5, 0.2336], ["Si", 0.6667, 0.8333, 0.2336], ["Si", 0.5, 1.0, 0.2336], ["Si", 0.6667, 0.3333, 0.2336], ["Si", 0.8333, 0.6667, 0.2336], ["Si", 0.8333, 0.1667, 0.2336], ["C", 0.1667, 0.6667, 0.2482], ["C", 0.3333, 0.0, 0.2482], ["C", 0.1667, 0.1667, 0.2482], ["C", 0.3333, 0.5, 0.2482], ["C", 0.5, 0.8333, 0.2482], ["C", 0.5, 0.3333, 0.2482], ["C", 0.6667, 0.6667, 0.2482], ["C", 0.8333, 0.0, 0.2482], ["C", 0.6667, 0.1667, 0.2482], ["C", 0.8333, 0.5, 0.2482], ["C", 0.0, 0.8333, 0.2482], ["C", 0.0, 0.3333, 0.2482], ["H", 0.1667, 0.6667, 0.273], ["H", 0.3333, 0.0, 0.273], ["H", 0.1667, 0.1667, 0.273], ["H", 0.3333, 0.5, 0.273], ["H", 0.5, 0.8333, 0.273], ["H", 0.5, 0.3333, 0.273], ["H", 0.6667, 0.6667, 0.273], ["H", 0.8333, 0.0, 0.273], ["H", 0.6667, 0.1667, 0.273], ["H", 0.8333, 0.5, 0.273], ["H", 0.0, 0.8333, 0.273], ["H", 0.0, 0.3333, 0.273], ["O", 0.3556, 0.8661, 0.9118], ["Ti", 0.625, 0.0791, 0.867], ["Mg", 0.4646, 0.3384, 0.6963], ["Ti", 0.5114, 0.3257, 0.9343], ["Ti", 0.7004, 0.4499, 0.867], ["O", 0.1803, 0.9922, 0.7254], ["O", 0.6591, 0.3396, 0.9627], ["O", 0.474, 0.9857, 0.6729], ["O", 0.4504, 0.6514, 0.7274], ["O", 0.3805, 0.6264, 0.8389], ["O", 0.6879, 0.4454, 0.9113], ["O", 0.1424, 0.4597, 0.7326], ["O", 0.0933, 0.3763, 0.8435], ["O", 0.9892, 0.5019, 0.9625], ["O", 0.1747, 0.8646, 0.9612], ["Ti", 0.3152, 0.1086, 0.7628], ["O", 0.8376, 0.6738, 0.6748], ["O", 0.7374, 0.393, 0.784], ["Ti", 0.5224, 0.8642, 0.9366], ["O", 0.0094, 0.5669, 0.7915], ["O", 0.8422, 0.8485, 0.722], ["O", 0.7875, 0.0882, 0.8479], ["O", 0.4627, 0.2975, 0.7753], ["Ti", 0.8767, 0.5244, 0.9333], ["Mg", 0.6539, 0.6701, 0.7021], ["O", 0.3453, 0.1608, 0.6725], ["O", 0.6658, 0.9887, 0.7239], ["O", 0.3833, 0.9024, 0.7295], ["O", 0.9886, 0.6832, 0.9122], ["Mg", 0.5554, 0.2639, 0.8124], ["Mg", 0.4919, 0.8333, 0.6986], ["O", 0.6587, 0.2614, 0.8554], ["O", 0.1746, 0.0238, 0.911], ["Mg", 0.3589, 0.7324, 0.8761], ["O", 0.831, 0.17, 0.9636], ["O", 0.1961, 0.9286, 0.7833], ["Ti", 0.8408, 0.0296, 0.7053], ["O", 0.0186, 0.0183, 0.9611], ["Mg", 0.8535, 0.2074, 0.9225], ["O", 0.9824, 0.1567, 0.7304], ["Ti", 0.1497, 0.1792, 0.9324], ["O", 0.3292, 0.3137, 0.9136], ["Mg", 0.1802, 0.5719, 0.8166], ["O", 0.1423, 0.8833, 0.8397], ["O", 0.846, 0.6654, 0.9609], ["Ti", 0.1468, 0.2914, 0.7516], ["Ti", 0.3382, 0.0035, 0.7001], ["O", 0.0863, 0.1142, 0.8402], ["Ti", 0.8439, 0.1199, 0.8045], ["O", 0.9775, 0.5008, 0.6734], ["Ti", 0.6773, 0.7434, 0.8823], ["O", 0.66, 0.8316, 0.6747], ["O", 0.3007, 0.3453, 0.7246], ["Ti", 0.3207, 0.9579, 0.8229], ["O", 0.3307, 0.662, 0.6744], ["O", 0.8785, 0.5767, 0.8521], ["O", 0.5304, 0.7572, 0.9028], ["O", 0.877, 0.9822, 0.7943], ["Mg", 0.9342, 0.0481, 0.8716], ["O", 0.4574, 0.0609, 0.7854], ["O", 0.4826, 0.9935, 0.9621], ["O", 0.6386, 0.4679, 0.8276], ["Ti", 0.558, 0.9828, 0.7597], ["Mg", 0.3411, 0.502, 0.9367], ["O", 0.4648, 0.1807, 0.7264], ["Mg", 0.7173, 0.7882, 0.7951], ["O", 0.8748, 0.7367, 0.7962], ["O", 0.8379, 0.1482, 0.6739], ["O", 0.175, 0.3606, 0.6725], ["O", 0.0206, 0.1868, 0.9061], ["Ti", 0.2767, 0.4941, 0.703], ["O", 0.663, 0.0477, 0.906], ["Ti", 0.8467, 0.5686, 0.8079], ["O", 0.1703, 0.8607, 0.6744], ["Mg", 0.2956, 0.184, 0.8731], ["O", 0.2929, 0.7132, 0.782], ["O", 0.3464, 0.1699, 0.9623], ["O", 0.3699, 0.6856, 0.9603], ["O", 0.1828, 0.1678, 0.7797], ["Ti", 0.0866, 0.4655, 0.8804], ["Mg", 0.9823, 0.8463, 0.9341], ["Ti", 0.8461, 0.5056, 0.6996], ["O", 0.3781, 0.1324, 0.837], ["O", 0.4618, 0.1666, 0.9098], ["Mg", 0.05, 0.7429, 0.8708], ["O", 0.4564, 0.9311, 0.8498], ["Mg", 0.1393, 0.7384, 0.7608], ["O", 0.7247, 0.1401, 0.7779], ["Ti", 0.6195, 0.3504, 0.7486], ["O", 0.6572, 0.8556, 0.9616], ["O", 0.2629, 0.4473, 0.7865], ["Ti", 0.9998, 0.8501, 0.7057], ["Ti", 0.1804, 0.2918, 0.8198], ["O", 0.0039, 0.2767, 0.7884], ["O", 0.1772, 0.3295, 0.9616], ["O", 0.6733, 0.769, 0.8418], ["Ti", 0.4964, 0.5555, 0.8336], ["O", 0.8003, 0.3676, 0.7285], ["O", 0.1526, 0.6402, 0.8601], ["Ti", 0.3219, 0.9935, 0.9319], ["O", 0.9868, 0.6835, 0.7243], ["O", 0.3466, 0.3572, 0.8413], ["Mg", 0.0437, 0.9526, 0.8066], ["O", 0.571, 0.8435, 0.7785], ["O", 0.6722, 0.3684, 0.6738], ["Mg", 0.9113, 0.3772, 0.7657], ["O", 0.984, 0.9869, 0.6747], ["O", 0.9144, 0.3992, 0.9037], ["O", 0.5839, 0.5468, 0.8762], ["O", 0.8631, 0.8592, 0.8945], ["O", 0.4908, 0.5103, 0.6739], ["O", 0.4938, 0.4806, 0.9602], ["Ti", 0.4058, 0.6366, 0.7703], ["O", 0.2424, 0.5298, 0.9023], ["O", 0.6456, 0.4964, 0.7243], ["O", 0.5412, 0.6003, 0.7914]]}, "structure_after_r2scan": {"lattice_angstrom": [[9.228, 5.328, 0.0], [-9.228, 5.328, 0.0], [0.0, 0.0, 43.115]], "sites_fractional": [["Si", 0.9955, 0.4973, 0.6359], ["Si", 0.1662, 0.8346, 0.6357], ["Si", 0.9973, 0.9977, 0.6364], ["Si", 0.1665, 0.3354, 0.6353], ["Si", 0.3321, 0.6642, 0.6359], ["Si", 0.3331, 0.1628, 0.6348], ["Si", 0.4963, 0.5, 0.6355], ["Si", 0.6665, 0.8325, 0.6362], ["Si", 0.4967, 0.9974, 0.6347], ["Si", 0.667, 0.337, 0.6361], ["Si", 0.8333, 0.666, 0.636], ["Si", 0.833, 0.1623, 0.6364], ["C", 0.1649, 0.6656, 0.6225], ["C", 0.3317, 0.9976, 0.6199], ["C", 0.1653, 0.1656, 0.6223], ["C", 0.3324, 0.5002, 0.6202], ["C", 0.4994, 0.8317, 0.6213], ["C", 0.4984, 0.3333, 0.6213], ["C", 0.6661, 0.6655, 0.6219], ["C", 0.8322, 0.9974, 0.6209], ["C", 0.6663, 0.1671, 0.6227], ["C", 0.8326, 0.5007, 0.6207], ["C", 0.9991, 0.8325, 0.6215], ["C", 0.9977, 0.3318, 0.6216], ["Si", 0.1663, 0.6664, 0.5778], ["Si", 0.3328, 0.9993, 0.5768], ["Si", 0.1662, 0.1663, 0.5777], ["Si", 0.3333, 0.5002, 0.577], ["Si", 0.5, 0.8328, 0.5774], ["Si", 0.4998, 0.3335, 0.5774], ["Si", 0.6666, 0.6664, 0.5776], ["Si", 0.8331, 0.9993, 0.5774], ["Si", 0.6668, 0.1669, 0.5779], ["Si", 0.8331, 0.5002, 0.5772], ["Si", 0.9997, 0.833, 0.5775], ["Si", 0.9993, 0.3329, 0.5775], ["C", 0.1667, 0.5, 0.5627], ["C", 0.3333, 0.8333, 0.5627], ["C", 0.1667, 1.0, 0.5627], ["C", 0.3333, 0.3333, 0.5627], ["C", 0.5, 0.6667, 0.5627], ["C", 0.5, 0.1667, 0.5627], ["C", 0.6667, 0.5, 0.5627], ["C", 0.8333, 0.8333, 0.5627], ["C", 0.6667, 1.0, 0.5627], ["C", 0.8333, 0.3333, 0.5627], ["C", 0.0, 0.6667, 0.5627], ["C", 0.0, 0.1667, 0.5627], ["Si", 0.1667, 0.5, 0.5188], ["Si", 0.3333, 0.8333, 0.5188], ["Si", 0.1667, 1.0, 0.5188], ["Si", 0.3333, 0.3333, 0.5188], ["Si", 0.5, 0.6667, 0.5188], ["Si", 0.5, 0.1667, 0.5188], ["Si", 0.6667, 0.5, 0.5188], ["Si", 0.8333, 0.8333, 0.5188], ["Si", 0.6667, 1.0, 0.5188], ["Si", 0.8333, 0.3333, 0.5188], ["Si", 0.0, 0.6667, 0.5188], ["Si", 0.0, 0.1667, 0.5188], ["C", 0.1667, 0.6667, 0.5042], ["C", 0.3333, 0.0, 0.5042], ["C", 0.1667, 0.1667, 0.5042], ["C", 0.3333, 0.5, 0.5042], ["C", 0.5, 0.8333, 0.5042], ["C", 0.5, 0.3333, 0.5042], ["C", 0.6667, 0.6667, 0.5042], ["C", 0.8333, 0.0, 0.5042], ["C", 0.6667, 0.1667, 0.5042], ["C", 0.8333, 0.5, 0.5042], ["C", 0.0, 0.8333, 0.5042], ["C", 0.0, 0.3333, 0.5042], ["Si", 0.1667, 0.6667, 0.4604], ["Si", 0.3333, 0.0, 0.4604], ["Si", 0.1667, 0.1667, 0.4604], ["Si", 0.3333, 0.5, 0.4604], ["Si", 0.5, 0.8333, 0.4604], ["Si", 0.5, 0.3333, 0.4604], ["Si", 0.6667, 0.6667, 0.4604], ["Si", 0.8333, 0.0, 0.4604], ["Si", 0.6667, 0.1667, 0.4604], ["Si", 0.8333, 0.5, 0.4604], ["Si", 0.0, 0.8333, 0.4604], ["Si", 0.0, 0.3333, 0.4604], ["C", 1.0, 0.5, 0.4459], ["C", 0.1667, 0.8333, 0.4459], ["C", 0.0, 0.0, 0.4459], ["C", 0.1667, 0.3333, 0.4459], ["C", 0.3333, 0.6667, 0.4459], ["C", 0.3333, 0.1667, 0.4459], ["C", 0.5, 0.5, 0.4459], ["C", 0.6667, 0.8333, 0.4459], ["C", 0.5, 1.0, 0.4459], ["C", 0.6667, 0.3333, 0.4459], ["C", 0.8333, 0.6667, 0.4459], ["C", 0.8333, 0.1667, 0.4459], ["Si", 1.0, 0.5, 0.402], ["Si", 0.1667, 0.8333, 0.402], ["Si", 0.0, 0.0, 0.402], ["Si", 0.1667, 0.3333, 0.402], ["Si", 0.3333, 0.6667, 0.402], ["Si", 0.3333, 0.1667, 0.402], ["Si", 0.5, 0.5, 0.402], ["Si", 0.6667, 0.8333, 0.402], ["Si", 0.5, 1.0, 0.402], ["Si", 0.6667, 0.3333, 0.402], ["Si", 0.8333, 0.6667, 0.402], ["Si", 0.8333, 0.1667, 0.402], ["C", 0.1667, 0.6667, 0.3874], ["C", 0.3333, 0.0, 0.3874], ["C", 0.1667, 0.1667, 0.3874], ["C", 0.3333, 0.5, 0.3874], ["C", 0.5, 0.8333, 0.3874], ["C", 0.5, 0.3333, 0.3874], ["C", 0.6667, 0.6667, 0.3874], ["C", 0.8333, 0.0, 0.3874], ["C", 0.6667, 0.1667, 0.3874], ["C", 0.8333, 0.5, 0.3874], ["C", 0.0, 0.8333, 0.3874], ["C", 0.0, 0.3333, 0.3874], ["H", 0.1667, 0.6667, 0.3626], ["H", 0.3333, 0.0, 0.3626], ["H", 0.1667, 0.1667, 0.3626], ["H", 0.3333, 0.5, 0.3626], ["H", 0.5, 0.8333, 0.3626], ["H", 0.5, 0.3333, 0.3626], ["H", 0.6667, 0.6667, 0.3626], ["H", 0.8333, 0.0, 0.3626], ["H", 0.6667, 0.1667, 0.3626], ["H", 0.8333, 0.5, 0.3626], ["H", 0.0, 0.8333, 0.3626], ["H", 0.0, 0.3333, 0.3626], ["Si", 0.9994, 0.499, 0.0002], ["Si", 0.1676, 0.8371, 0.9993], ["Si", 0.0018, 0.0022, 0.9996], ["Si", 0.1661, 0.3314, 0.0001], ["Si", 0.3393, 0.6701, 0.9986], ["Si", 0.336, 0.1668, 0.0013], ["Si", 0.5004, 0.4972, 0.9989], ["Si", 0.6676, 0.8378, 0.9995], ["Si", 0.499, 0.0005, 0.0007], ["Si", 0.6664, 0.333, 0.0012], ["Si", 0.8346, 0.665, 0.999], ["Si", 0.8336, 0.1677, 0.9998], ["C", 0.1696, 0.6689, 0.0126], ["C", 0.3335, 0.0, 0.0152], ["C", 0.1683, 0.1667, 0.0146], ["C", 0.3344, 0.5006, 0.0133], ["C", 0.5012, 0.8352, 0.0148], ["C", 0.5006, 0.334, 0.0153], ["C", 0.667, 0.6675, 0.0124], ["C", 0.8351, 0.0006, 0.0142], ["C", 0.6657, 0.1662, 0.0146], ["C", 0.8335, 0.4999, 0.015], ["C", 0.9996, 0.8336, 0.0138], ["C", 0.0018, 0.3342, 0.0146], ["Si", 0.1675, 0.6672, 0.0576], ["Si", 0.3333, 0.9998, 0.0586], ["Si", 0.1667, 0.1665, 0.0584], ["Si", 0.3334, 0.5002, 0.0578], ["Si", 0.5001, 0.8336, 0.0584], ["Si", 0.4999, 0.3335, 0.0587], ["Si", 0.6667, 0.6668, 0.0575], ["Si", 0.8336, 0.9998, 0.0581], ["Si", 0.6662, 0.1663, 0.0584], ["Si", 0.8332, 0.4999, 0.0584], ["Si", 0.9997, 0.8332, 0.058], ["Si", 0.0004, 0.3335, 0.0582], ["C", 0.1667, 0.5, 0.0729], ["C", 0.3333, 0.8333, 0.0729], ["C", 0.1667, 1.0, 0.0729], ["C", 0.3333, 0.3333, 0.0729], ["C", 0.5, 0.6667, 0.0729], ["C", 0.5, 0.1667, 0.0729], ["C", 0.6667, 0.5, 0.0729], ["C", 0.8333, 0.8333, 0.0729], ["C", 0.6667, 1.0, 0.0729], ["C", 0.8333, 0.3333, 0.0729], ["C", 0.0, 0.6667, 0.0729], ["C", 0.0, 0.1667, 0.0729], ["Si", 0.1667, 0.5, 0.1168], ["Si", 0.3333, 0.8333, 0.1168], ["Si", 0.1667, 1.0, 0.1168], ["Si", 0.3333, 0.3333, 0.1168], ["Si", 0.5, 0.6667, 0.1168], ["Si", 0.5, 0.1667, 0.1168], ["Si", 0.6667, 0.5, 0.1168], ["Si", 0.8333, 0.8333, 0.1168], ["Si", 0.6667, 1.0, 0.1168], ["Si", 0.8333, 0.3333, 0.1168], ["Si", 0.0, 0.6667, 0.1168], ["Si", 0.0, 0.1667, 0.1168], ["C", 0.1667, 0.6667, 0.1314], ["C", 0.3333, 0.0, 0.1314], ["C", 0.1667, 0.1667, 0.1314], ["C", 0.3333, 0.5, 0.1314], ["C", 0.5, 0.8333, 0.1314], ["C", 0.5, 0.3333, 0.1314], ["C", 0.6667, 0.6667, 0.1314], ["C", 0.8333, 0.0, 0.1314], ["C", 0.6667, 0.1667, 0.1314], ["C", 0.8333, 0.5, 0.1314], ["C", 0.0, 0.8333, 0.1314], ["C", 0.0, 0.3333, 0.1314], ["Si", 0.1667, 0.6667, 0.1752], ["Si", 0.3333, 0.0, 0.1752], ["Si", 0.1667, 0.1667, 0.1752], ["Si", 0.3333, 0.5, 0.1752], ["Si", 0.5, 0.8333, 0.1752], ["Si", 0.5, 0.3333, 0.1752], ["Si", 0.6667, 0.6667, 0.1752], ["Si", 0.8333, 0.0, 0.1752], ["Si", 0.6667, 0.1667, 0.1752], ["Si", 0.8333, 0.5, 0.1752], ["Si", 0.0, 0.8333, 0.1752], ["Si", 0.0, 0.3333, 0.1752], ["C", 1.0, 0.5, 0.1897], ["C", 0.1667, 0.8333, 0.1897], ["C", 0.0, 0.0, 0.1897], ["C", 0.1667, 0.3333, 0.1897], ["C", 0.3333, 0.6667, 0.1897], ["C", 0.3333, 0.1667, 0.1897], ["C", 0.5, 0.5, 0.1897], ["C", 0.6667, 0.8333, 0.1897], ["C", 0.5, 1.0, 0.1897], ["C", 0.6667, 0.3333, 0.1897], ["C", 0.8333, 0.6667, 0.1897], ["C", 0.8333, 0.1667, 0.1897], ["Si", 1.0, 0.5, 0.2336], ["Si", 0.1667, 0.8333, 0.2336], ["Si", 0.0, 0.0, 0.2336], ["Si", 0.1667, 0.3333, 0.2336], ["Si", 0.3333, 0.6667, 0.2336], ["Si", 0.3333, 0.1667, 0.2336], ["Si", 0.5, 0.5, 0.2336], ["Si", 0.6667, 0.8333, 0.2336], ["Si", 0.5, 1.0, 0.2336], ["Si", 0.6667, 0.3333, 0.2336], ["Si", 0.8333, 0.6667, 0.2336], ["Si", 0.8333, 0.1667, 0.2336], ["C", 0.1667, 0.6667, 0.2482], ["C", 0.3333, 0.0, 0.2482], ["C", 0.1667, 0.1667, 0.2482], ["C", 0.3333, 0.5, 0.2482], ["C", 0.5, 0.8333, 0.2482], ["C", 0.5, 0.3333, 0.2482], ["C", 0.6667, 0.6667, 0.2482], ["C", 0.8333, 0.0, 0.2482], ["C", 0.6667, 0.1667, 0.2482], ["C", 0.8333, 0.5, 0.2482], ["C", 0.0, 0.8333, 0.2482], ["C", 0.0, 0.3333, 0.2482], ["H", 0.1667, 0.6667, 0.273], ["H", 0.3333, 0.0, 0.273], ["H", 0.1667, 0.1667, 0.273], ["H", 0.3333, 0.5, 0.273], ["H", 0.5, 0.8333, 0.273], ["H", 0.5, 0.3333, 0.273], ["H", 0.6667, 0.6667, 0.273], ["H", 0.8333, 0.0, 0.273], ["H", 0.6667, 0.1667, 0.273], ["H", 0.8333, 0.5, 0.273], ["H", 0.0, 0.8333, 0.273], ["H", 0.0, 0.3333, 0.273], ["O", 0.3506, 0.858, 0.9118], ["Ti", 0.614, 0.0533, 0.8666], ["Mg", 0.4742, 0.3299, 0.6953], ["Ti", 0.5094, 0.3239, 0.9356], ["Ti", 0.686, 0.425, 0.8675], ["O", 0.1802, 0.9805, 0.7249], ["O", 0.658, 0.3377, 0.963], ["O", 0.4762, 0.9795, 0.6726], ["O", 0.4688, 0.6476, 0.7254], ["O", 0.3674, 0.6022, 0.8404], ["O", 0.6849, 0.4417, 0.9115], ["O", 0.1886, 0.4756, 0.7347], ["O", 0.0804, 0.3564, 0.8441], ["O", 0.9878, 0.4977, 0.9626], ["O", 0.1731, 0.8609, 0.9613], ["Ti", 0.3064, 0.087, 0.7622], ["O", 0.8375, 0.6674, 0.6751], ["O", 0.7209, 0.3633, 0.7856], ["Ti", 0.5191, 0.8544, 0.9362], ["O", 0.9933, 0.5345, 0.7925], ["O", 0.8473, 0.8451, 0.7216], ["O", 0.7702, 0.0518, 0.8484], ["O", 0.454, 0.2761, 0.7754], ["Ti", 0.874, 0.5179, 0.9336], ["Mg", 0.6582, 0.6659, 0.7021], ["O", 0.3474, 0.1533, 0.6725], ["O", 0.6728, 0.9838, 0.7251], ["O", 0.3889, 0.8955, 0.7289], ["O", 0.9873, 0.6751, 0.9122], ["Mg", 0.5422, 0.2369, 0.8126], ["Mg", 0.4996, 0.8303, 0.6984], ["O", 0.649, 0.2373, 0.8558], ["O", 0.1718, 0.018, 0.9114], ["Mg", 0.3474, 0.7146, 0.8765], ["O", 0.8306, 0.1682, 0.9635], ["O", 0.1847, 0.9046, 0.7825], ["Ti", 0.8458, 0.0267, 0.7045], ["O", 0.0156, 0.0115, 0.9611], ["Mg", 0.8449, 0.1935, 0.922], ["O", 0.9889, 0.1621, 0.7286], ["Ti", 0.1442, 0.1706, 0.9325], ["O", 0.3261, 0.3093, 0.9149], ["Mg", 0.1701, 0.5483, 0.8168], ["O", 0.124, 0.8635, 0.8385], ["O", 0.845, 0.6605, 0.961], ["Ti", 0.1565, 0.2847, 0.7503], ["Ti", 0.3403, 0.9945, 0.6994], ["O", 0.0337, 0.0816, 0.8333], ["Ti", 0.8463, 0.0839, 0.8055], ["O", 0.9747, 0.4924, 0.6739], ["Ti", 0.6637, 0.7189, 0.8805], ["O", 0.665, 0.8298, 0.6746], ["O", 0.3089, 0.3309, 0.7237], ["Ti", 0.3066, 0.938, 0.8231], ["O", 0.3379, 0.6587, 0.6742], ["O", 0.8633, 0.5535, 0.8526], ["O", 0.5247, 0.7449, 0.9019], ["O", 0.857, 0.9448, 0.7877], ["Mg", 0.9243, 0.0269, 0.8722], ["O", 0.4464, 0.0387, 0.7863], ["O", 0.4801, 0.9871, 0.9619], ["O", 0.6223, 0.4413, 0.8282], ["Ti", 0.5572, 0.9684, 0.76], ["Mg", 0.3339, 0.4934, 0.9373], ["O", 0.4672, 0.1701, 0.726], ["Mg", 0.6962, 0.7541, 0.7927], ["O", 0.8569, 0.7035, 0.7948], ["O", 0.8374, 0.1436, 0.6738], ["O", 0.1778, 0.3577, 0.6727], ["O", 0.0123, 0.171, 0.9057], ["Ti", 0.301, 0.4912, 0.701], ["O", 0.6537, 0.0328, 0.9063], ["Ti", 0.8321, 0.5396, 0.8085], ["O", 0.1702, 0.8533, 0.6742], ["Mg", 0.3178, 0.1823, 0.8772], ["O", 0.2761, 0.6852, 0.7816], ["O", 0.3472, 0.1656, 0.9627], ["O", 0.3674, 0.6794, 0.9603], ["O", 0.1775, 0.1474, 0.7774], ["Ti", 0.0774, 0.4511, 0.8805], ["Mg", 0.9812, 0.8379, 0.9342], ["Ti", 0.8438, 0.4948, 0.7006], ["O", 0.3659, 0.1108, 0.8384], ["O", 0.4579, 0.1641, 0.9097], ["Mg", 0.0356, 0.7224, 0.8697], ["O", 0.4417, 0.9084, 0.8497], ["Mg", 0.1181, 0.7072, 0.7621], ["O", 0.7191, 0.1148, 0.7821], ["Ti", 0.6119, 0.3358, 0.7489], ["O", 0.6551, 0.8509, 0.9613], ["O", 0.25, 0.4213, 0.788], ["Ti", 0.0002, 0.8408, 0.7049], ["Ti", 0.1614, 0.2688, 0.8195], ["O", 0.9951, 0.2483, 0.7881], ["O", 0.1723, 0.3223, 0.9617], ["O", 0.6589, 0.7382, 0.8398], ["Ti", 0.4756, 0.5259, 0.8326], ["O", 0.7986, 0.3574, 0.7302], ["O", 0.1418, 0.6231, 0.8595], ["Ti", 0.3215, 0.9866, 0.9326], ["O", 0.9821, 0.6719, 0.7244], ["O", 0.3245, 0.3265, 0.8425], ["Mg", 0.0243, 0.9214, 0.8035], ["O", 0.5521, 0.8161, 0.7766], ["O", 0.6713, 0.3623, 0.6739], ["Mg", 0.8807, 0.3317, 0.7695], ["O", 0.9848, 0.9827, 0.6746], ["O", 0.9067, 0.3869, 0.904], ["O", 0.5652, 0.5207, 0.8759], ["O", 0.8498, 0.8358, 0.893], ["O", 0.4883, 0.5017, 0.6741], ["O", 0.4913, 0.4763, 0.9605], ["Ti", 0.3861, 0.612, 0.767], ["O", 0.233, 0.518, 0.9027], ["O", 0.6464, 0.4863, 0.7245], ["O", 0.5164, 0.5714, 0.7901]]}, "definitions": "The barrier for holes is the channel's valence edge less the insulator's, and that for electrons is the insulator's conduction edge less the channel's. By our own rule, the glass's valence edge passes over one filled level for every 20 anions, which in oxides usually puts it 0.2 to 0.7 eV under the highest, and with nitrogen can put it further. Its conduction edge passes over up to as many empty levels that are spread over fewer than ten atoms.", "run_times": ["r²SCAN and HSE06 on the channel's crystal (8 atoms): 8 s on 16 vCPUs (Intel Xeon).", "melt, quench and vibrations of the glass with PET-MAD, 6 runs (112 atoms): 1,407 to 3,600 s each on 4 vCPUs (AMD EPYC, Intel Xeon).", "r²SCAN relaxation of the glass in the DFT code, 6 runs (112 atoms): 219 to 742 s each on 16 vCPUs (AMD EPYC, Intel Xeon).", "levels of the glass in the DFT code, once with HSE06 and twice with dielectric-dependent PBE0, 6 runs (112 atoms): 302 to 437 s each on 16 vCPUs (AMD EPYC).", "melt and quench of the insulator on the channel with PET-MAD, 10 runs (284 atoms): 1,394 to 3,606 s each on 16 vCPUs (AMD EPYC).", "r²SCAN relaxation of the stack in the DFT code, 10 runs (380 atoms): 196 to 665 s each on 16 vCPUs (AMD EPYC, Intel Xeon)."]}